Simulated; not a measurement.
{"formula": "AgCuS", "space_group": "Pnma", "property": "point defect", "of": {"defect": "Cu on Ag's site"}, "method": {"name": "r²SCAN supercell at one k-point, searched from several starting structures in PBEsol, corrected for its size, and set against HSE06's band edges", "program": "VASP 6.6.1, with our DFT code for the band edges and the permittivity, and pydefect 0.10.1 for the correction"}, "notes": ["Aligned by the mean electrostatic potential, HSE06's valence-band top lies 0.68 eV below r²SCAN's, and its conduction-band bottom 0.12 eV below r²SCAN's, whose gap is 0.66 eV with the supercell's settings. Unless it is said below, a deep level stays put while those edges move, so its depth changes by that edge's shift.", "Where Cu has a partly filled d or f shell, its levels are less sure, since r²SCAN misplaces such a shell.", "An electron that might trap itself beside it wasn't sought. Only the nearest neighbours are listed, so longer bonds may be left out.", "The remaining notes are on the crystal's structure and ground state.", "A measured crystal that otherwise matches it is reported with a distortion to a lower symmetry, which the calculated one lacks.", "r²SCAN puts Cu's and Ag's filled d levels too high, so such a compound's gap is typically 0.6 to 1.1 eV too narrow, and can close."], "structure": {"cell": {"a": 8.156, "b": 3.98, "c": 6.577}, "sites": [["Ag", "4c", 0.0127, 0.25, 0.1787], ["Cu", "4c", 0.24, 0.25, 0.8015], ["S", "4c", 0.2268, 0.25, 0.4519]], "relaxed_in": "r²SCAN", "starting_structure": "a measured one from the Crystallography Open Database"}, "values": {"host_band_gap_eV": 1.22, "stable_charges": [0], "transition_levels": [], "formation_energy_with_fermi_level_at_valence_band_top_eV": {"0": 0.23, "-2": 3.12}, "formation_energy_with_fermi_level_in_mid_gap_eV": 0.23, "growth_for_these_energies": {"favours_the_defect": "most", "chemical_potentials_from_elements_at_0_K_eV": {"Cu": -0.17, "Ag": 0.0}, "in_equilibrium_with": ["the phases into which the crystal would decompose, in its place", "elemental Ag", "solid Cu₃S₂ (structure by analogy)", "solid CuS from our own calculations"]}, "opposite_growth": {"chemical_potentials_from_elements_at_0_K_eV": {"Cu": -0.21, "Ag": 0.0}, "in_equilibrium_with": ["the phases into which the crystal would decompose, in its place", "elemental Ag", "solid Ag₂S from the Materials Project", "solid CuS from our own calculations"], "adds_to_formation_energy_eV": 0.05}}, "ground_state": {"method": "r²SCAN", "program": "our DFT code", "energy_above_hull_meV_per_atom": 17, "magnetic_order": "none"}, "notes_on_the_results": {"notes": ["Charges from +2 to −2 were calculated, in a supercell of 48 atoms whose images lie 10.3 Å apart. There, at one mean-value k-point, away from Γ, VASP relaxed 17 defect structures with PBEsol, and then, with r²SCAN, the best at each charge that the defect held. A relaxation stops, often at its first step in the second functional, once it is predicted to gain under 4 meV more in the first or 8 meV in the second, and that gain is counted. One that runs out of steps may have up to 50 meV left. The size correction (after Kumagai and Oba) uses a static permittivity of 12 to 22 by axis. Of two sites it is on the one that is lowest at a charge of 0, by 0.00 eV in PBEsol. Its other charges were started only there, and on another site its levels may differ.", "The defect is neutral at every Fermi level, with no level in the gap. No negative state was found to be stable in the gap (though the crossing (0/−2) lies only 0.22 eV inside the conduction band).", "At a charge of 0, it has 2 S at 2.21 Å and 4 Cu at 2.70 to 2.96 Å, where Ag had 2 S at 2.50 Å and 4 Cu at 2.87 to 2.95 Å, and lies 0.3 Å off the site.", "At a charge of −2 it or the atoms near it can rearrange, but the best such structure that was found misses being stable by 0.45 eV where it comes nearest: it has 2 S at 2.14 to 2.17 Å and 2 Cu at 2.51 to 2.55 Å, where Ag had 2 S at 2.50 Å and 4 Cu at 2.87 to 2.95 Å (of which 2 Cu are now 3.32 to 3.42 Å away), and lies 0.7 Å off the site, and one S atom has moved 0.7 Å towards the defect's site.", "These energies put the crystal 17 meV per atom above its competing phases of other formulas, which is within the functional's error, so it is taken as level with them, which narrows the chemical potentials' range or fixes them.", "The remaining notes are on the crystal's structure and ground state.", "The crystal's relaxation began in space group Pmc2_1 with 12 atoms in the primitive cell, and ended within 0.03 Å of the higher symmetry of space group Pnma."], "on_the_method": {"known_error": "This sort of defect wasn't checked systematically, but donors' levels deeper than 0.1 eV were 0.4 eV from measured ones on average, and anion vacancies' 0.6 eV; formation energies were 0.5 eV off for Schottky and Frenkel pairs, nearly all in halides, and a like calculation of neutral oxygen vacancies was 0.8 eV off."}}, "run_times": {"this_property": ["Our DFT code, r²SCAN single point, 2 runs (12 atoms): 11 s (54 k-points) and 27 s (200 k-points) on 4 vCPUs (AMD EPYC).", "Our DFT code, HSE06 single point with band energies (12 atoms, 72 k-points, bands at 2 k-points): 1.9 min on 16 vCPUs (AMD EPYC).", "Our DFT code, r²SCAN single point with band energies (12 atoms, 108 k-points, bands at 4 k-points): 17 s on 4 vCPUs (AMD EPYC).", "Our DFT code, r²SCAN DFPT Γ-point phonons, permittivity and Born charges with their ground state (12 atoms, 200 k-points, further k-points of its own for the field's response): 2.9 min on 16 vCPUs (AMD EPYC).", "pydefect, finite-size charge corrections, 14 runs: 2 to 3 s each on 4 vCPUs, summing to 30 s.", "Its runs, timed or not, include those on the perfect crystal, and any on an element, but not those behind its hull of competing phases."]}}